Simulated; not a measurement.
{"film": "amorphous In–Ga–Zn oxide (In:Ga:Zn = 1:2:1)", "defect": "an oxygen vacancy", "method": "Plane-wave PAW DFT in VASP 6.6.1, with the potentials In_d, Ga_d_GW, Zn, O and H, at 450 eV, in a periodic amorphous cell of about 72 metal atoms, made self-consistent at the one k-point (¼, ¼, ¼). Each run begins with a rough one in PBEsol, which in a charged cell gives a BRMIX warning, as it starts from neutral atoms. Every run is a single point at a structure that r²SCAN relaxed in our DFT code, in a cell that a learned potential had quenched. A defect's structure is a minimum from a search about one site. It needn't be the lowest there, nor its charge the stable one. The cell has one defect for about 100 O, and a uniform background cancels any charge. Its O are matched to the perfect film's by the least movement, which also names any vacant site, and a distance from the defect is from the nearest of that site and its H. r²SCAN and LAK are meta-GGAs, and HSE06 is a screened hybrid. A quadrupole coupling, as NMR sees it, is C_Q = eQV_zz/h, where V_zz is the largest principal value in size of the electric field gradient at the nucleus, with the atoms at rest and no spin. η is that tensor's asymmetry, from 0 to 1, and near 1 the sign of C_Q means little. Q is 2.85783 for ²H, −25.58 for ¹⁷O, 772 for ¹¹⁵In, 107 for ⁷¹Ga and 122 for ⁶⁷Zn, in mb (Pyykkö, Mol. Phys. 116, 1328, 2018), the last good to 8%. The cores are frozen, so their polarisation is left out. The atoms described are any H, any hydroxyl's O, the nearest metal to any H on metal and, where electrons are trapped, the nearby metal or pair of metals whose spheres gain most s electrons in r²SCAN. Beside an H, those must also match the metals that hold the electrons in our DFT code. If that leaves no O or no metal, the most changed one is added, which is that within 4 Å whose 1s level the defect moves most, up or down. In, Ga and Zn count as bonded to O within 2.65, 2.35 and 2.5 Å, and to H within 2.45, 2.2 and 2.25, and H to O within 1.3.", "film's_making": "The film is modelled by 8 cubic, periodic and stoichiometric cells of 171 atoms, with no surface and no hydrogen of their own. A learned potential cooled each from a melt, at 10 K/ps from 1,900 to 700 K, at no pressure. r²SCAN relaxed the cells to zero pressure, though a cube keeps a shear stress of about 1 GPa, and aged them: it put a vacancy (neutral, and +2) or a proton at each O, or a hydride beside each metal atom, relaxed, undid that and relaxed again, and kept any form that was over 0.04 eV lower with no O–O or metal–metal bond. A wider search can still find lower ones. A sputtered or ALD film isn't made so, and its structure may differ.", "known_errors": "Against PySCF's r²SCAN with all electrons in 11 small molecules, the gradients at In, Ga and Zn were on average 10 to 12% too small with the usual potentials, and 2 to 4% with semicore ones, which free the next s and p shells. With either they were about 4% too small at O, and 3% too large at H. In four cells of amorphous InGaZnO₄, semicore potentials raised In's by 10%, Ga's by 9% and Zn's by 4%. No value here is corrected for that. In five defects' cells with the usual potentials, a cutoff of 600 eV or four k-points moved an element's in r²SCAN by under 1% on average. No larger cell was tried, and no second code has repeated a film.", "lab_check": "Against seven measured couplings of Zn, Ga and O in crystalline oxides and hydroxides, r²SCAN's median miss was 20%, which misses our bar of 15%, LAK's 20% and HSE06's 18%. r²SCAN's were 20 to 26% too small at three Ga, 43% at the one Zn, and up to 17% too large at three O. With semicore potentials, which we tried afterwards, its median miss was 18%. We found none at In or H, or in a film.", "series": "Quadrupole couplings: oxygen vacancies in amorphous In–Ga–Zn oxide (In:Ga:Zn = 1:2:1)", "cell": {"name": "cell 7, site 97", "atoms_with_no_defect": "In18 Ga36 Zn18 O99", "side_Å": 12.81, "film's_density_g/cm³": 5.66}, "charge": "+2", "metals_about_the_vacant_site_in_the_perfect_film": "InGa2", "atoms_within_4_Å_of_the_defect_or_described_below,_by_their_numbers_in_this_cell,_xyz_in_Å": "the vacant site: 0.00 0.00 0.00; In 5: -0.20 -2.38 0.02; Ga 26: 0.38 0.06 -2.41; O 76: 0.39 -1.70 -1.84; O 112: -2.30 -1.22 -0.07; O 160: 1.98 -1.68 0.55; O 103: 0.32 2.66 0.27; Zn 62: 1.37 -0.76 2.25; Zn 65: -1.95 -0.66 1.90; O 94: -0.38 -1.83 2.11; O 117: 2.37 0.46 -1.62; O 150: -2.37 1.63 -0.63; Zn 61: 2.00 2.19 -0.52; O 144: 0.97 1.10 2.66; Ga 47: -0.27 2.31 1.97; O 104: -1.92 1.29 1.99; Ga 48: -2.87 0.04 -1.33; O 95: -1.66 -0.07 -2.70; O 91: 0.14 1.86 -2.64; In 10: -0.97 3.06 -1.27; In 13: 3.57 -1.17 -0.90", "nuclei": [{"nucleus": "¹⁷O of atom 112", "is": "the most changed O within 4 Å", "neighbours_(and_how_many_O_each_metal_has)": "Ga at 1.87 Å (4 O), Zn at 2.08 Å (4 O), In at 2.18 Å (6 O), In at 2.40 Å (6 O)", "from_the_defect_Å": 2.6, "in_the_perfect_film": "Ga at 1.84 Å (4 O), Zn at 2.01 Å (4 O), In at 2.11 Å (6 O), In at 2.59 Å (7 O)", "moved_from_there_Å": 0.19, "in_the_perfect_film_in_r²SCAN": {"C_Q_MHz": 3.64, "η": 0.88}, "C_Q_MHz": {"r²SCAN": -3.26, "LAK": -3.13, "HSE06": -3.34}, "η": {"r²SCAN": 0.82, "LAK": 0.78, "HSE06": 0.85}}, {"nucleus": "⁷¹Ga of atom 47", "is": "the most changed metal within 4 Å", "neighbours": "O at 1.84, 1.86, 1.94, 2.11 and 2.17 Å; nearest metal Ga at 2.87 Å", "from_the_defect_Å": 3.05, "in_the_perfect_film": "O at 1.84, 1.84, 1.86 and 1.87 Å; nearest metal Zn at 2.93 Å", "moved_from_there_Å": 1.17, "in_the_perfect_film_in_r²SCAN": {"C_Q_MHz": 11.3, "η": 0.46}, "C_Q_MHz": {"r²SCAN": 17.5, "LAK": 17.7, "HSE06": 18.2}, "η": {"r²SCAN": 0.28, "LAK": 0.29, "HSE06": 0.29}}], "other_atoms_within_4_Å": {"columns": "the atom (and its neighbours), its distance from the defect in Å, C_Q in MHz in the perfect film in r²SCAN, the same here in r²SCAN, LAK and HSE06, and η here in r²SCAN", "rows": ["In 5 (6 O, was 7 O) 2.39 150 -188 -187 -198 0.56", "Ga 26 (5 O) 2.44 -22.8 -37.3 -37.6 -39.1 0.39", "O 76 (In2Ga) 2.54 5.96 6.00 5.73 6.15 0.17", "O 160 (In2GaZn) 2.66 2.84 2.60 2.49 2.68 0.63", "O 103 (InGaZn) 2.70 3.85 4.95 4.52 5.18 0.56", "Zn 62 (4 O) 2.74 14.9 13.7 14.0 14.2 0.78", "Zn 65 (4 O) 2.80 10.1 -15.2 -15.5 -15.8 0.68", "O 94 (In2Zn2) 2.82 -2.50 2.14 2.06 2.26 0.71", "O 117 (InGa2Zn) 2.91 2.32 -1.42 -1.34 1.50 0.89", "O 150 (InGa2) 2.95 5.88 5.79 5.38 6.01 0.45", "Zn 61 (4 O) 3.02 21.7 19.0 19.3 19.4 0.86", "O 144 (InGaZn) 3.03 4.63 5.42 5.10 5.63 0.29", "O 104 (Ga3Zn) 3.05 3.18 3.20 3.05 3.29 0.70", "Ga 48 (4 O) 3.16 8.7 -10.3 -10.3 -10.7 0.97", "O 95 (Ga3Zn) 3.17 -2.32 -1.61 -1.52 -1.74 0.96", "O 91 (InGaZn) 3.24 3.92 -3.86 -3.73 -4.00 0.89", "In 10 (5 O) 3.45 262 -241 -240 -253 0.85", "In 13 (6 O) 3.86 124 145 144 152 0.57"]}, "run_times": ["r²SCAN ground state, with core levels and field gradients, in VASP, 2 runs (170 to 171 atoms): 415 to 662 s each on 16 vCPUs (AMD EPYC).", "LAK ground state, with core levels and field gradients, in VASP (170 atoms): 841 s on 16 vCPUs (AMD EPYC).", "HSE06 ground state, with core levels and field gradients, in VASP (170 atoms): 2,666 s on 16 vCPUs (Intel Xeon)."]}